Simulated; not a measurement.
{"formula": "AgSn2As3", "space_group": "Cc", "property": "electric field gradients and quadrupole couplings", "method": {"name": "r²SCAN+rVV10", "program": "dft", "known_error": "These runs use's own PAW data, which differ from the ground state's."}, "notes": ["The gradients are for atoms at rest. Vzz is the tensor's principal value of largest size. A coupling is the size of eQVzz/h, for the isotope's tabulated quadrupole moment Q (Stone, IAEA, INDC(NDS)-0833, 2021). A site's number counts its element's sites in the structure's order.", "Spin–orbit coupling is left out, which can move the gradients at and beside Sn. In our tests it moved some heavy elements' by next to nothing, and Bi's in Bi₂Se₃ by over half."], "caution": "Some of these results are doubtful; see the notes after them.", "values": {"sites": {"Ag": {"Vzz_1e21_V_per_m2": 3.35, "asymmetry": 0.57}, "Sn1": {"Vzz_1e21_V_per_m2": -7.14, "asymmetry": 0.15}, "Sn2": {"Vzz_1e21_V_per_m2": -8.0, "asymmetry": 0.15}, "As1": {"Vzz_1e21_V_per_m2": -12.2, "asymmetry": 0.06, "Vzz_axis": "towards a neighbouring Ag", "isotope": "75As", "quadrupole_coupling_size_MHz": 91.4, "highest_NQR_line_MHz": 45.7}, "As2": {"Vzz_1e21_V_per_m2": -13.5, "asymmetry": 0.03, "Vzz_axis": "towards a neighbouring Ag", "isotope": "75As", "quadrupole_coupling_size_MHz": 101, "highest_NQR_line_MHz": 50.7}, "As3": {"Vzz_1e21_V_per_m2": -19.5, "asymmetry": 0.46, "Vzz_axis": "at 31° to its shortest bond (to Ag)", "isotope": "75As", "quadrupole_coupling_size_MHz": 146, "highest_NQR_line_MHz": 75.7}}}, "structure": {"cell": {"a": 7.34, "b": 12.838, "c": 7.367, "beta": 108.94}, "sites": [["Ag", "4a", 0, 0.084, 0], ["Sn", "4a", 0.0039, 0.2505, 0.51], ["Sn", "4a", 0.0267, 0.4181, 0.012], ["As", "4a", 0.3727, 0.0805, 0.1315], ["As", "4a", 0.3876, 0.2508, 0.6277], ["As", "4a", 0.3981, 0.4192, 0.1368]], "relaxed_in": "r²SCAN+rVV10", "starting_structure": "a calculated one from the Alexandria database"}, "ground_state": {"method": "r²SCAN+rVV10", "program": "dft", "energy_above_hull_meV_per_atom": 39, "magnetic_order": "none"}, "notes_on_the_results": {"notes": ["By Löwdin's projections in the DFT code, As1's p orbital along the axis of Vzz holds 1.41 electrons, and the two across it 1.13 each on average; As2's p orbital along the axis of Vzz holds 1.43 electrons, and the two across it 1.13 each on average; As3's p orbital along the axis of Vzz holds 1.54 electrons, and the two across it 1.14 each on average. These counts move charge from anions to cations, so they compare only between sites with like neighbours, and to about 0.03 electron. In our tests such counts followed large changes of a gradient, but not always those of about 10%.", "At Ag, Sn1 and Sn2, a coarser mesh of k-points may change the gradient by up to a quarter, or by 0.04 × 10²¹ V/m² where it is small.", "The remaining notes are on the crystal's structure and ground state.", "The ground state's bands, in r²SCAN+rVV10, touch or overlap only slightly, and that functional can close a real gap."]}, "run_times": {"this_property": ["r²SCAN+rVV10 single point with electric field gradients (12 atoms, 576 k-points): 72 s on 16 vCPUs (Intel Xeon).", "r²SCAN+rVV10 single point with electric field gradients on a coarser k-mesh as a check (12 atoms, 288 k-points): 91 s on 4 vCPUs (Intel Xeon).", "r²SCAN+rVV10 single point (12 atoms, 5×5×5 k-mesh): 25 s on 16 vCPUs (AMD EPYC).", "Together these used 32 vCPU-minutes."]}}